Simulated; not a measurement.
{"formula": "Rb2CaEuBi2", "space_group": "P-4m2", "property": "effective masses", "method": {"name": "r²SCAN+rVV10 without spin–orbit coupling or phonons, as the bare bands' conductivity masses, averaged over each edge's carriers at 300 K", "program": "The DFT code and BoltzTraP2 26.3.1", "known_error": "We have no test on magnets or on bands as narrow as its holes', whose masses depend strongly on the functional, and whose real carriers often hop as small polarons."}, "notes": ["A carrier's mass is the harmonic mean over directions.", "The distance to the next band is the least at one k-point, among the states within 0.1 eV of the edge.", "The moments are held in their order, which a real crystal may have lost at 300 K. Another order, even of nearly the same energy, can halve or double a heavy mass.", "Values are capped at 50 mₑ. A heavier mass is only rough, and the interpolation's noise can make it far too light.", "r²SCAN+rVV10 puts europium's filled 4f states too high, so the holes here may be theirs where a real crystal's aren't.", "The remaining notes are on the crystal's structure and ground state.", "r²SCAN can make the volume of a compound of divalent Eu 5% too small.", "r²SCAN puts europium's filled 4f states too high, so the real gap may be much wider than r²SCAN's.", "The ground state's two gaps alone don't show whether spin–orbit coupling has inverted the bands.", "With spin–orbit coupling a gap in r²SCAN+rVV10 is usually too narrow, unless the bands are inverted, so it needn't be nearer the real one than the gap without.", "r²SCAN+rVV10 can choose the wrong magnetic order, or give one to a crystal that really has none."], "caution": "Some of these results are doubtful; see the notes after them.", "values": {"electron_mass_mₑ": 0.3, "electron_masses_by_direction_mₑ": {"in the ab plane": 0.27, "along c": 0.39}, "electron_density_of_states_mass_mₑ": 0.31, "effective_density_of_conduction_states_at_300_K_per_cm3": 4.4e+18, "distance_to_the_next_conduction_band_of_its_spin_eV": 0.61, "hole_mass_mₑ": "over 50", "hole_masses_by_direction_mₑ": {"in the ab plane": "over 50", "along c": "over 50"}, "hole_density_of_states_mass_mₑ": "over 50", "distance_to_the_next_valence_band_of_its_spin_eV": 0.0}, "structure": {"cell": {"a": 5.496, "c": 8.646}, "sites": [["Rb", "2g", 0, 0.5, 0.3653], ["Ca", "1a", 0, 0, 0], ["Eu", "1b", 0.5, 0.5, 0], ["Bi", "2g", 0, 0.5, 0.796]], "relaxed_in": "r²SCAN+rVV10", "starting_structure": "a calculated one from the Open Quantum Materials Database"}, "ground_state": {"method": "r²SCAN+rVV10", "program": "dft", "energy_above_hull_meV_per_atom": 9, "magnetic_order": "antiferromagnetic"}, "notes_on_the_results": {"notes": ["Spin–orbit coupling, which is left out, takes much of r²SCAN+rVV10's gap, so the real masses may be far from these, and even several times lighter.", "Holes: 480 mₑ in the ab plane and 530 along c, with a harmonic mean of 500. Their density-of-states mass, with all bands and valleys, is 70 mₑ. Two bands of one spin meet at the edge, to within 5 meV.", "HSE06 puts a band edge in another valley, so the masses may differ from these.", "The gap of these bands, 0.27 eV, is well under HSE06's, 1.34, so a light band's mass is probably too light.", "The magnetic cell is twice as large as the crystal's primitive cell. That folds the bands, so the next band can be the same one, brought from another wavevector.", "A check of the slopes at some points suggests that the interpolation makes the holes about 13% too heavy."]}, "run_times": {"this_property": ["r²SCAN+rVV10 single point with band energies, 7 runs (12 atoms, 75 k-points, spin-polarised): from 11 s (bands at 1 k-point) to 2.5 min (bands at 320 k-points) on 16 vCPUs (AMD EPYC), summing to 5.9 min.", "BoltzTraP2, band interpolation and Boltzmann transport (12 atoms, 18 bands, 141 irreducible k-points): 9 s on 4 vCPUs (AMD EPYC).", "Together these used 95 vCPU-minutes."]}}